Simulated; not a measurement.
{"formula": "NaVO2(IO3)2·H2O", "space_group": "P2_1", "property": "electric field gradients and quadrupole couplings", "method": {"name": "r²SCAN+rVV10", "program": "dft", "known_error": "In our tests on 74 crystals, 83 quadrupole couplings of various elements lay typically 10% from the measured ones, and within 25% four times in five, though small ones can be far off."}, "notes": ["The gradients are for atoms at rest. Vzz is the tensor's principal value of largest size. A coupling is the size of eQVzz/h, for the isotope's tabulated quadrupole moment Q (Stone, IAEA, INDC(NDS)-0833, 2021). A site's number counts its element's sites in the structure's order.", "Spin–orbit coupling is left out, which can move the gradients at and beside I. In our tests it moved some heavy elements' by next to nothing, and Bi's in Bi₂Se₃ by over half.", "Our tests had no ²H. Where water or a CH₃, NH₃ or NH₄ group turns, a measured coupling is an average, and can be far smaller.", "The remaining notes are on the crystal's structure and ground state.", "In a chromate or an alkali metal's vanadate, the gap in r²SCAN+rVV10 can be too wide, as four were by 15 to 23% in our tests."], "caution": "Some of these results are doubtful; see the notes after them.", "structure": {"cell": {"a": 8.95, "b": 5.051, "c": 9.108, "beta": 111.42}, "sites": [["Na", "2a", 0.0377, 0, 0.3204], ["V", "2a", 0.2731, 0.4774, 0.618], ["H", "2a", 0.0308, 0.4776, 0.1634], ["H", "2a", 0.1178, 0.2922, 0.0835], ["I", "2a", 0.324, 0.0665, 0.9385], ["I", "2a", 0.3729, 0.6463, 0.3114], ["O", "2a", 0.1176, 0.3446, 0.1868], ["O", "2a", 0.1187, 0.2928, 0.5336], ["O", "2a", 0.1227, 0.2002, 0.8806], ["O", "2a", 0.2174, 0.7008, 0.7181], ["O", "2a", 0.2487, 0.8493, 0.1523], ["O", "2a", 0.2558, 0.713, 0.4388], ["O", "2a", 0.3909, 0.2371, 0.7877], ["O", "2a", 0.4242, 0.3062, 0.0888], ["O", "2a", 0.479, 0.4078, 0.5813]], "relaxed_in": "r²SCAN+rVV10", "starting_structure": "a calculated one from the Materials Project"}, "values": {"sites": {"Na": {"Vzz_1e21_V_per_m2": 0.31, "asymmetry": 0.69, "isotope": "23Na", "quadrupole_coupling_size_MHz": 0.77, "highest_NQR_line_MHz": 0.414}, "V": {"Vzz_1e21_V_per_m2": 4.63, "asymmetry": 0.7, "isotope": "51V", "quadrupole_coupling_size_MHz": 5.83, "highest_NQR_line_MHz": 1.18}, "H1": {"Vzz_1e21_V_per_m2": 3.09, "asymmetry": 0.1, "isotope": "2H", "quadrupole_coupling_size_MHz": 0.214, "highest_NQR_line_MHz": 0.166}, "H2": {"Vzz_1e21_V_per_m2": 3.59, "asymmetry": 0.1, "isotope": "2H", "quadrupole_coupling_size_MHz": 0.248, "highest_NQR_line_MHz": 0.192}, "I1": {"Vzz_1e21_V_per_m2": -57.0, "asymmetry": 0.43, "Vzz_axis": "at 54° to its shortest bond (to O)", "isotope": "127I", "quadrupole_coupling_size_MHz": 948, "highest_NQR_line_MHz": 275}, "I2": {"Vzz_1e21_V_per_m2": -56.2, "asymmetry": 0.19, "Vzz_axis": "at 47° to its shortest bond (to O)", "isotope": "127I", "quadrupole_coupling_size_MHz": 935, "highest_NQR_line_MHz": 279}, "O1": {"Vzz_1e21_V_per_m2": -11.5, "asymmetry": 0.88, "isotope": "17O", "quadrupole_coupling_size_MHz": 7.15, "highest_NQR_line_MHz": 1.93}, "O2": {"Vzz_1e21_V_per_m2": 3.58, "asymmetry": 0.98, "isotope": "17O", "quadrupole_coupling_size_MHz": 2.22, "highest_NQR_line_MHz": 0.588}, "O3": {"Vzz_1e21_V_per_m2": 14.2, "asymmetry": 0.1, "isotope": "17O", "quadrupole_coupling_size_MHz": 8.77, "highest_NQR_line_MHz": 2.62}, "O4": {"Vzz_1e21_V_per_m2": -4.84, "asymmetry": 0.69, "isotope": "17O", "quadrupole_coupling_size_MHz": 3.0, "highest_NQR_line_MHz": 0.836}, "O5": {"Vzz_1e21_V_per_m2": 15.3, "asymmetry": 0.29, "isotope": "17O", "quadrupole_coupling_size_MHz": 9.49, "highest_NQR_line_MHz": 2.8}, "O6": {"Vzz_1e21_V_per_m2": 13.9, "asymmetry": 0.42, "isotope": "17O", "quadrupole_coupling_size_MHz": 8.62, "highest_NQR_line_MHz": 2.5}, "O7": {"Vzz_1e21_V_per_m2": 13.0, "asymmetry": 0.5, "isotope": "17O", "quadrupole_coupling_size_MHz": 8.04, "highest_NQR_line_MHz": 2.31}, "O8": {"Vzz_1e21_V_per_m2": 13.9, "asymmetry": 0.16, "isotope": "17O", "quadrupole_coupling_size_MHz": 8.58, "highest_NQR_line_MHz": 2.56}, "O9": {"Vzz_1e21_V_per_m2": 13.3, "asymmetry": 0.23, "isotope": "17O", "quadrupole_coupling_size_MHz": 8.26, "highest_NQR_line_MHz": 2.45}}}, "ground_state": {"method": "r²SCAN+rVV10", "program": "dft", "energy_above_hull_meV_per_atom": 0, "magnetic_order": "none"}, "notes_on_the_results": {"notes": ["By Löwdin's projections, I1's p orbital along the axis of Vzz holds 1.12 electrons, and the two across it 0.83 each on average; I2's p orbital along the axis of Vzz holds 1.12 electrons, and the two across it 0.84 each on average. These counts move charge from anions to cations, so they compare only between sites with like neighbours, and to about 0.03 electron. In our tests such counts followed large changes of a gradient, but not always those of about 10%.", "Where the asymmetry is near 1, Vzz's sign and axis say little."]}, "run_times": {"this_property": ["r²SCAN+rVV10 single point with electric field gradients (30 atoms, 96 k-points): 32 s on 16 vCPUs (AMD EPYC).", "r²SCAN+rVV10 single point (30 atoms, 96 k-points): 41 s on 16 vCPUs (AMD EPYC).", "Together these used 19 vCPU-minutes."]}}